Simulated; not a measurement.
{"formula": "ZrCoNiAl", "space_group": "F-43m", "property": "magnetic ground state among collinear orders", "method": {"name": "r²SCAN", "program": "dft", "known_error": "On metals of V to Ni other than oxides and halides in our tests, it told rightly whether a magnet has a net moment or is an antiferromagnet in 82 of 96, made strong magnets' net moments 14% too large on average, and gave moments to 13 of 22 that have no magnetic order. Its competing phases and elements may have used any of our builds. Put on one zero, their energies agreed within 0.13 meV per atom in nine of ten, but about one magnetic run in fifty ended in another state."}, "notes": ["The moments are spins alone, and a site's is that within a sphere whose radius is about 0.4 of its atom's shortest bond.", "The polarisation is averaged over about 0.1 eV.", "Moments that are too large can reverse the polarisation's sign, as they do in iron.", "r²SCAN puts the magnetic metals Cr, Fe and Co too low in energy beside many of their compounds, so one that has been made can seem unstable, most of all where that element is among its competing phases.", "In our tests r²SCAN made most magnetic metals' net moments too large, a few by over half. A weak moment can be several times too large, and even a large one may not be real."], "caution": "Some of these results are doubtful; see the notes after them.", "structure": {"cell": {"a": 6.103}, "sites": [["Zr", "4a", 0, 0, 0], ["Co", "4c", 0.25, 0.25, 0.25], ["Ni", "4d", 0.75, 0.75, 0.75], ["Al", "4b", 0.5, 0.5, 0.5]], "relaxed_in": "r²SCAN", "starting_structure": "a calculated one from the Open Quantum Materials Database"}, "values": {"magnetic_order": "ferromagnetic", "kind_of_order_is_decided_in_this_method": true, "net_moment_μB_per_formula_unit": 2.0, "magnetisation_T": 0.41, "site_moments_μB": {"Co": 1.47, "Ni": 0.65}, "spin_polarisation_at_fermi_level_percent": 91, "list_of_orders": [{"order": "parallel spins", "energy_meV_per_magnetic_atom": 0}, {"order": "spins opposed in 1/6 of the Co–Ni pairs at 3.05 Å and 1/3 of the Co–Co pairs at 4.32 Å (0.4 μB on Ni)", "energy_meV_per_magnetic_atom": 32}, {"order": "spins opposed in 2/3 of the Co–Co pairs at 4.32 Å (0.1 μB on Ni)", "energy_meV_per_magnetic_atom": 32}]}, "ground_state": {"method": "r²SCAN", "program": "dft", "energy_above_hull_meV_per_atom": 1}, "notes_on_the_results": {"notes": ["By their coarse meshes of k-points, the list's energies can be several meV off.", "This is the lowest state found from eight collinear starts. The list's distances and energies, per Co or Ni atom, are from rougher runs with fewer k-points, on the structure relaxed from parallel spins. With the two compared states relaxed and with the full k-points, the best other state (spins opposed in 2/3 of the Co–Co pairs at 4.32 Å) lies 31 meV per Co or Ni atom higher. The list leaves out further states, from +49 up.", "The minority spin has a gap of 0.67 eV, with the Fermi level within 0.05 eV of its upper edge."]}}